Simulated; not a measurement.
{"formula": "KPuVCl6", "space_group": "P-31c", "property": "relaxed structure and formation energy", "method": {"name": "r²SCAN+U (U = 1 eV on Pu and 1 eV on V)", "program": "dft", "known_error": "On 18 oxides and halides of Np and Pu in our tests, each left out of the fit of its elements' energies, it missed measured formation enthalpies by 0.04 eV per atom on average, but, partly against estimated enthalpies, it put some halides 0.05 to 0.27 too low."}, "notes": ["A learned potential took the relaxation's first steps, and DFT finished it. No distortion of lower symmetry was looked for, except any that an order of spins or orbitals brings, so the crystal may be unstable against one.", "The values with spin–orbit coupling rest on a further run, with no atom moved and the spins started along c. All the others leave it out.", "The hull is built from a list of measured and predicted phases of these elements, in the same method. Most of those were relaxed by a learned potential and then loosely by DFT, which in a few left the potential's cell as it was.", "The energies of the metals with a U, and of O₂, F₂ and Cl₂, each have a shift that is fitted to measured formation enthalpies.", "The density takes Pu's mass number as 244.", "The formation energy is relative to bcc K, Pu's fitted energy, V's fitted energy and Cl₂'s fitted energy.", "Our list of phases has no other structure of this formula, so none was compared.", "The moments on plutonium are the spins alone, without the orbital moment, which opposes the spin and is usually as large or larger. The real moments on plutonium, and their order, may be quite different, or they may vanish. With five 5f electrons plutonium's real moment is about 1 μB at most, and with six it is zero, so a larger spin here doesn't mean a larger real moment.", "Plutonium has no stable isotope, so this crystal is radioactive.", "Its gap is called direct or indirect in the zone of the magnetic cell, which is twice as large as the crystal's primitive cell and folds its bands.", "The formation energy isn't corrected for spin–orbit coupling.", "In our tests on five chlorides and bromides, the gap in r²SCAN with a U was up to 1.5 eV too narrow.", "r²SCAN+U can choose the wrong magnetic order, or give one to a crystal that really has none."], "caution": "Some of these results are doubtful; see the notes after them.", "values": {"formation_energy_eV_per_atom": -2.124, "energy_above_hull_meV_per_atom": 29, "band_gap_eV": 1.52, "gap_is_direct": true, "least_direct_gap_eV": 1.52, "density_g_per_cm3": 3.33, "volume_Å3_per_atom": 30.34, "magnetic_order": "antiferromagnetic", "kind_of_order_is_decided_in_this_method": true, "net_moment_μB_per_formula_unit": 0.0, "band_gap_with_spin_orbit_eV": 1.7, "dimensions_of_bonding": 3, "is_polar": false, "nearest_neighbours_Å": {"V–Cl": 2.51, "Pu–Cl": 2.74, "K–Cl": 3.14}, "neighbours": {"K": "6 Cl at 3.14 Å [KCl₆ octahedron, angles 86 to 94°]", "Pu": "6 Cl at 2.74 Å [PuCl₆ octahedron, angles 79 to 94°]", "V": "6 Cl at 2.51 Å [VCl₆ octahedron, angles 87 to 94°]", "Cl": "1 V at 2.51 Å, 1 Pu at 2.74 Å and 1 K at 3.14 Å"}, "shortest_distances_of_other_pairs_Å": {"Pu–V": 3.93}, "lowest_mixture_of_other_formulas": [{"formula": "K2PuCl5", "space_group": "Pnma", "share_of_atoms": 0.444, "formation_energy_eV_per_atom": -2.403, "structure_is_from": "the Materials Project"}, {"formula": "VCl2", "space_group": "P-3m1", "share_of_atoms": 0.333, "formation_energy_eV_per_atom": -1.615, "structure_is_from": "the Materials Project"}, {"formula": "PuCl3", "space_group": "P6_3/m", "share_of_atoms": 0.222, "formation_energy_eV_per_atom": -2.461, "structure_is_from": "the Materials Project"}], "energy_above_that_mixture_meV_per_atom": 29}, "structure": {"cell": {"a": 6.816, "c": 13.575}, "sites": [["K", "2b", 0, 0, 0], ["Pu", "2c", "1/3", "2/3", 0.25], ["V", "2d", "2/3", "1/3", 0.25], ["Cl", "12i", 0.0255, 0.3756, 0.6421]], "relaxed_in": "r²SCAN+U (U = 1 eV on Pu and 1 eV on V)", "before_relaxation": {"source": "a calculated one from the Alexandria database", "space_group": "P-31c", "cell": {"a": 6.762, "c": 13.979}, "sites": [["K", "2b", 0, 0, 0], ["Pu", "2c", "1/3", "2/3", 0.25], ["V", "2d", "2/3", "1/3", 0.25], ["Cl", "12i", 0.0318, 0.3785, 0.6452]]}}, "notes_on_the_results": {"notes": ["Through its 6 Cl, Pu shares edges with 3 V. Through its 6 Cl, V shares edges with 3 Pu. That count leaves out K.", "An order of the f orbitals shifts atoms by up to 0.02 Å, which is averaged out in the structure that is given. Before that averaging, Pu has 6 Cl (4 at 2.73 and 2 at 2.76 Å).", "Occupations of the f and d shells' natural orbitals, out of 1 for each spin, with U = 1 eV on Pu and 1 eV on V: Pu, majority 1.00, 0.99 × 4, 0.07 × 2 and minority 0.05, 0.04, 0.03, 0.02, 0.01 × 2, 0.00; V, majority 0.99 × 2, 0.98, 0.15 × 2 and minority 0.12 × 2, 0.03 × 3. These 5f orbitals are found without spin–orbit coupling, which would mix them, so the real states are combinations of them.", "The electrons with a U may settle in several states, and this is the lowest that a search found in this cell. The orbitals with a U have less symmetry than the starting structure, and the atoms were free to follow.", "Its band edges weren't searched for again with spin–orbit coupling, so its gap with that may be too wide."]}, "run_times": {"relaxation_and_ground_state": ["The learned potential PET-OMat, first guess at the structure, which DFT may not use (18 atoms): 11 s on 4 vCPUs (Intel Xeon).", "r²SCAN+U single point, 11 runs (18 atoms, spin-polarised): from 46 s (16 k-points, light settings) to 9.3 min (16 k-points) on 4 vCPUs (Intel Xeon), summing to 30 min.", "r²SCAN+U single point, 17 runs (36 atoms, spin-polarised): from 25 s (8 k-points, light settings) to 4.7 min (48 k-points) on 16 vCPUs, summing to 20 min.", "r²SCAN+U search for the lowest filling of the orbitals, 2 runs (18 atoms, spin-polarised, light settings): 18 min (12 k-points) and 32 min (9 k-points) on 4 vCPUs (Intel Xeon).", "r²SCAN+U search for the lowest filling of the orbitals (36 atoms, 9 k-points, spin-polarised, light settings): 42 s on 16 vCPUs (Intel Xeon).", "r²SCAN+U relaxation, 6 runs (18 atoms, spin-polarised): from 2.3 min (75 k-points, 2 steps) to 9.0 min (16 k-points, 7 steps) on 16 vCPUs (Intel Xeon), summing to 31 min.", "r²SCAN+U single point with band energies, 3 runs (36 atoms, spin-polarised): from 83 s (9 k-points, bands at 11 k-points) to 8.8 min (48 k-points, bands at 46 k-points) on 16 vCPUs (Intel Xeon), summing to 15 min.", "r²SCAN+U+SOC single point with band energies (36 atoms, 9 k-points, bands at 11 k-points): 12 min on 32 vCPUs (Intel Xeon).", "Together these used 30 vCPU-hours."]}}